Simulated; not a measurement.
{"material": "amorphous SiO₂/largely crystalline HfO₂ with an oxide layer of 75% C and 25% Al", "family": "dipole layers between amorphous silica and largely crystalline hafnia", "design": {"dopant": "C", "codopant": "Al", "share": 25}, "added_cations_1e14_per_cm2": {"Al": 1.81, "C": 5.44}, "method": "Learned potentials made this structure. NEP89 quenched the two films, and PET-MAD relaxed them, and then, with every mass set to 25 u, melted the middle of the stack at 5000 K, held it at 3200 K for 4.5 ps, cooled it to 1400 K in 9 ps and then to 100 K, and relaxed it. r²SCAN at 500 eV (PAW, Γ point, dipole correction) then relaxed it for up to 12 steps, towards 0.12 eV/Å. Atoms tagged 0 stayed where the potentials put them, and those tagged 2 moved as one body. The undoped stacks' and crystalline oxides' values were calculated beforehand in the DFT code, with the same PAW files. A threshold shift is the vacuum step of a blank, which is the same stack with a layer of HfO₂, less this stack's. In trials with C alone, no chain of bonds joined the silica to the hafnia in 12 of 16 cells. The shift of such a cell is that of two separate faces with the oxide between them, and not of a bonded gate stack. About half of the carbon was free CO₂.", "check_against_measurements": "This method missed its check: for six elements, differences between mean shifts were 0.32 V off, where 0.25 was allowed and predicting no change gives 0.44. That supports a large change's direction, and not its size. The other quantities are unchecked. Measured with Al alone, in other stacks: +40 mV for each 10¹⁴/cm² (Suarez-Segovia et al., IEEE Electron Device Letters), and +0.12 V for 0.56 nm of its oxide (Zheng et al., IEEE Transactions on Electron Devices, 2022). No measured shift was compared for C.", "limits": "There is no silicon channel, gate metal or fixed charge, and the layer was put at the interface by hand. The potentials have no explicit long-range electrostatics. PET-MAD's energies favour large dipoles more than r²SCAN's do, so it probably exaggerates differences between layers. The slab's free faces can set its gap. The melt's height is fixed by an assumed volume for each oxide, which the added thickness mostly repeats.", "note": "This is one small glass. Its step scatters from glass to glass by 0.6 to 1.2 V, depending on the layer, so only the mean of many is a prediction. A state's shares are as the DFT code divides it among the atoms, and another division would give other shares.", "zero_of_the_shifts": "The blank only adds HfO₂ to HfO₂, which should shift nothing, yet its vacuum step lies 0.26 ± 0.05 V from that of the stack with no layer, for an unknown cause. So the zero of these shifts is unsure by about that much, and those from the blank were mostly more negative than the measured ones.", "threshold_shift_of_all_cells_V": {"mean": -0.354, "standard_error": 0.119, "cells": 121, "mean_from_the_stack_with_no_layer": -0.088}, "r2SCAN": {"vacuum_step_hafnia_less_silica_eV": -2.975, "slab_gap_eV": 3.351, "highest_filled_state_shares": {"O": 0.96, "Si": 0.03, "Hf": 0.0, "C": 0.0, "Al": 0.0}, "lowest_empty_state_shares": {"O": 0.4, "Si": 0.0, "Hf": 0.59, "C": 0.0, "Al": 0.0}, "threshold_shift_V": 2.208, "largest_force_left_eV_per_angstrom": 0.12, "dopants": {"Al": {"effective_coordination_number": 4.3, "oxygen_bond_angstrom": 1.802, "share_of_its_oxygens_on_Si": 0.25, "share_of_its_oxygens_on_Hf": 0.38}, "C": {"effective_coordination_number": 2.45, "oxygen_bond_angstrom": 1.232, "share_of_its_oxygens_on_Si": 0.0, "share_of_its_oxygens_on_Hf": 0.5}}, "Si_O_Si_bridges": 47, "oxygens_on_one_Si": 2, "O_O_bonds": 0}, "structure_from_the_learned_potentials": {"cell_angstrom": [10.5, 10.5, 30.0], "elements": "O Si Si O O Si Si O O Si O O O O O O Si Si O O O O O Si O O O O O Si O O Si Si Si O O O O O Si O Si O O Si O Si O O O O O O Si Si Si O Si O Si O O O O O Si Si Si O O O O O Hf O O O O O Hf O Hf O Hf O O O O Hf O O O O O Hf O Hf Hf O Hf O O Hf Hf O O O O Hf O O Hf O O Hf Hf O Hf Hf O Hf Hf O O O Hf O O O O Hf O Hf O O Hf Hf O O O O O O O C C O O C C C C O O Al Al O O O O O O O O O O", "tags": "10001001011011011111001100001111101001110010110010011001110010110010011122221221212122121122222112222121121211221221121211111121211221122211111111111111111111111111111", "positions_angstrom": [[9.046, 5.104, 17.74], [0.858, 0.258, 6.6], [0.683, 7.931, 6.252], [0.767, 7.976, 7.882], [8.25, 2.475, 12.564], [5.648, 7.048, 6.507], [1.409, 3.101, 6.665], [4.6, 6.339, 12.873], [6.904, 7.275, 5.454], [2.906, 1.168, 11.681], [0.189, 8.644, 12.123], [8.52, 2.298, 8.128], [4.302, 0.61, 11.017], [6.503, 0.141, 12.16], [2.857, 6.079, 7.972], [2.181, 10.335, 12.232], [3.03, 6.323, 13.311], [7.765, 1.101, 11.796], [8.453, 7.848, 11.204], [1.94, 8.766, 10.158], [10.346, 3.455, 6.407], [1.143, 9.414, 5.718], [2.746, 2.308, 12.84], [9.465, 9.107, 11.196], [4.306, 6.373, 5.851], [8.108, 4.556, 6.906], [7.948, 8.412, 7.539], [8.141, 2.042, 5.654], [8.974, 0.036, 11.758], [7.94, 2.806, 9.516], [8.736, 5.202, 11.895], [1.8, 4.792, 10.074], [5.05, 6.948, 11.447], [8.178, 8.204, 5.918], [5.518, 10.014, 11.0], [1.36, 10.481, 8.123], [1.685, 6.778, 5.724], [2.171, 1.941, 10.454], [6.211, 9.635, 9.524], [2.465, 7.675, 12.617], [8.206, 0.493, 6.208], [6.148, 6.028, 7.655], [9.275, 3.638, 11.929], [6.993, 0.261, 7.303], [2.376, 4.958, 12.725], [1.75, 8.841, 11.793], [1.627, 2.932, 8.252], [8.802, 3.104, 6.731], [9.959, 9.401, 9.675], [5.395, 8.51, 7.236], [6.852, 3.969, 9.157], [9.261, 3.285, 10.337], [4.0, 6.508, 10.286], [9.749, 0.4, 6.722], [2.838, 5.842, 6.378], [2.34, 3.287, 9.616], [8.055, 6.307, 10.878], [6.461, 6.285, 11.091], [6.639, 9.308, 7.971], [1.596, 1.596, 6.032], [1.728, 3.55, 13.253], [2.412, 4.269, 6.092], [5.033, 8.565, 11.53], [7.261, 1.611, 10.326], [9.667, 7.594, 5.729], [8.064, 9.692, 5.213], [3.189, 5.444, 9.426], [0.899, 9.18, 8.973], [7.376, 5.182, 8.223], [8.321, 6.022, 9.275], [0.23, 3.433, 12.591], [3.848, 3.918, 9.314], [4.608, 6.567, 22.975], [4.278, 8.317, 24.786], [3.129, 10.067, 24.36], [7.087, 4.817, 24.74], [8.568, 0.977, 20.51], [9.531, 8.32, 24.783], [7.129, 10.071, 22.781], [8.87, 3.05, 19.189], [0.466, 1.318, 23.254], [8.504, 8.003, 16.942], [5.722, 4.817, 23.262], [0.739, 1.211, 21.072], [3.132, 3.067, 24.358], [1.834, 4.823, 24.736], [9.696, 1.726, 17.264], [7.135, 6.561, 22.779], [3.582, 10.172, 19.157], [7.285, 3.063, 20.59], [4.605, 3.067, 22.967], [4.604, 10.07, 22.976], [9.856, 6.571, 22.971], [1.833, 1.318, 24.726], [9.53, 4.823, 24.787], [4.798, 1.321, 19.482], [8.277, 8.059, 20.312], [8.385, 6.568, 24.363], [5.72, 1.32, 23.265], [9.528, 1.313, 24.782], [8.384, 3.068, 24.369], [5.984, 1.465, 21.107], [1.88, 3.071, 22.774], [10.163, 1.371, 19.342], [4.644, 8.449, 19.478], [7.136, 3.068, 22.782], [3.298, 8.373, 20.972], [9.856, 3.072, 22.978], [3.295, 1.384, 20.915], [4.126, 5.19, 18.76], [9.85, 10.068, 22.965], [7.089, 8.317, 24.732], [7.991, 3.099, 17.19], [1.88, 10.065, 22.773], [1.884, 6.567, 22.774], [2.347, 3.181, 20.677], [7.061, 6.508, 20.69], [4.274, 1.322, 24.786], [7.447, 9.805, 20.665], [3.132, 6.566, 24.361], [0.885, 3.084, 19.271], [10.095, 4.714, 19.579], [1.93, 6.799, 20.685], [0.642, 6.354, 19.114], [0.768, 4.843, 21.205], [6.005, 8.264, 15.073], [0.471, 4.822, 23.259], [3.83, 3.122, 19.104], [1.837, 8.32, 24.731], [0.945, 10.252, 18.832], [0.785, 8.43, 21.136], [8.383, 10.067, 24.362], [7.086, 1.322, 24.741], [2.109, 10.088, 20.671], [2.082, 10.421, 16.872], [4.276, 4.813, 24.781], [0.47, 8.321, 23.255], [5.718, 8.319, 23.262], [8.072, 1.538, 15.857], [5.896, 8.315, 21.172], [6.011, 4.627, 21.055], [4.312, 3.902, 15.539], [8.455, 5.015, 20.644], [3.184, 5.072, 20.578], [6.436, 3.456, 15.878], [9.208, 0.987, 16.197], [8.683, 8.924, 17.602], [5.444, 4.916, 17.18], [4.86, 8.44, 17.077], [1.454, 9.707, 17.589], [9.716, 5.156, 16.57], [5.383, 4.09, 16.182], [5.437, 8.349, 16.065], [0.203, 5.935, 16.431], [6.073, 10.032, 19.225], [1.531, 6.718, 17.62], [2.715, 4.729, 15.669], [9.255, 4.318, 15.75], [6.486, 2.568, 18.719], [2.874, 6.302, 14.91], [5.637, 6.602, 19.221], [8.774, 9.838, 18.325], [1.141, 8.458, 17.442], [9.729, 0.001, 15.766], [3.079, 7.091, 18.818], [1.659, 3.646, 14.853], [2.572, 5.215, 17.361]]}, "structure_after_r2SCAN": {"cell_angstrom": [10.5, 10.5, 30.0], "elements": "O Si Si O O Si Si O O Si O O O O O O Si Si O O O O O Si O O O O O Si O O Si Si Si O O O O O Si O Si O O Si O Si O O O O O O Si Si Si O Si O Si O O O O O Si Si Si O O O O O Hf O O O O O Hf O Hf O Hf O O O O Hf O O O O O Hf O Hf Hf O Hf O O Hf Hf O O O O Hf O O Hf O O Hf Hf O Hf Hf O Hf Hf O O O Hf O O O O Hf O Hf O O Hf Hf O O O O O O O C C O O C C C C O O Al Al O O O O O O O O O O", "tags": "10001001011011011111001100001111101001110010110010011001110010110010011122221221212122121122222112222121121211221221121211111121211221122211111111111111111111111111111", "positions_angstrom": [[9.031, 4.987, 17.774], [0.858, 0.258, 6.6], [0.683, 7.931, 6.252], [0.767, 7.976, 7.882], [8.266, 2.464, 12.571], [5.648, 7.048, 6.507], [1.409, 3.101, 6.665], [4.6, 6.335, 12.876], [6.904, 7.275, 5.454], [2.93, 1.167, 11.672], [0.197, 8.668, 12.143], [8.52, 2.298, 8.128], [4.322, 0.593, 11.027], [6.516, 0.136, 12.166], [2.857, 6.079, 7.972], [2.197, 10.346, 12.247], [3.036, 6.337, 13.319], [7.772, 1.097, 11.789], [8.47, 7.833, 11.227], [1.942, 8.774, 10.168], [10.346, 3.455, 6.407], [1.143, 9.414, 5.718], [2.77, 2.32, 12.827], [9.47, 9.1, 11.202], [4.306, 6.373, 5.851], [8.108, 4.556, 6.906], [7.948, 8.412, 7.539], [8.141, 2.042, 5.654], [8.98, 0.033, 11.756], [7.941, 2.807, 9.51], [8.747, 5.191, 11.902], [1.83, 4.778, 10.085], [5.064, 6.935, 11.446], [8.178, 8.204, 5.918], [5.538, 9.998, 11.004], [1.36, 10.481, 8.123], [1.685, 6.778, 5.724], [2.212, 1.941, 10.445], [6.234, 9.622, 9.538], [2.461, 7.688, 12.644], [8.206, 0.493, 6.208], [6.148, 6.028, 7.655], [9.282, 3.628, 11.922], [6.993, 0.261, 7.303], [2.368, 4.971, 12.753], [1.755, 8.854, 11.8], [1.627, 2.932, 8.252], [8.802, 3.104, 6.731], [9.964, 9.392, 9.686], [5.395, 8.51, 7.236], [6.852, 3.969, 9.157], [9.265, 3.272, 10.339], [4.012, 6.498, 10.29], [9.749, 0.4, 6.722], [2.838, 5.842, 6.378], [2.371, 3.284, 9.595], [8.068, 6.3, 10.88], [6.475, 6.269, 11.112], [6.639, 9.308, 7.971], [1.596, 1.596, 6.032], [1.738, 3.543, 13.245], [2.412, 4.269, 6.092], [5.054, 8.551, 11.544], [7.267, 1.615, 10.329], [9.667, 7.594, 5.729], [8.064, 9.692, 5.213], [3.204, 5.439, 9.416], [0.899, 9.18, 8.973], [7.376, 5.182, 8.223], [8.325, 6.013, 9.283], [0.242, 3.431, 12.587], [3.872, 3.919, 9.284], [4.605, 6.468, 23.019], [4.275, 8.218, 24.83], [3.126, 9.968, 24.404], [7.084, 4.718, 24.784], [8.547, 0.876, 20.56], [9.528, 8.221, 24.827], [7.126, 9.972, 22.825], [8.85, 2.944, 19.238], [0.462, 1.218, 23.298], [8.395, 7.819, 17.079], [5.719, 4.717, 23.306], [0.723, 1.12, 21.122], [3.129, 2.968, 24.402], [1.831, 4.724, 24.78], [9.635, 1.551, 17.328], [7.132, 6.462, 22.823], [3.541, 10.077, 19.191], [7.256, 2.971, 20.628], [4.602, 2.968, 23.011], [4.601, 9.971, 23.02], [9.854, 6.472, 23.014], [1.83, 1.218, 24.77], [9.527, 4.724, 24.831], [4.768, 1.227, 19.518], [8.259, 7.962, 20.382], [8.382, 6.468, 24.407], [5.717, 1.22, 23.309], [9.525, 1.214, 24.826], [8.381, 2.969, 24.412], [5.964, 1.362, 21.152], [1.877, 2.972, 22.818], [10.139, 1.266, 19.384], [4.615, 8.356, 19.507], [7.132, 2.969, 22.826], [3.28, 8.275, 21.008], [9.853, 2.972, 23.022], [3.278, 1.287, 20.959], [4.106, 5.098, 18.782], [9.847, 9.968, 23.009], [7.086, 8.218, 24.776], [7.984, 2.969, 17.237], [1.877, 9.965, 22.817], [1.881, 6.468, 22.818], [2.324, 3.084, 20.707], [7.035, 6.42, 20.731], [4.271, 1.223, 24.83], [7.418, 9.711, 20.701], [3.129, 6.467, 24.405], [0.862, 2.978, 19.304], [10.074, 4.611, 19.608], [1.912, 6.699, 20.714], [0.652, 6.22, 19.133], [0.736, 4.739, 21.246], [5.842, 8.192, 15.019], [0.468, 4.722, 23.303], [3.798, 3.031, 19.159], [1.834, 8.22, 24.774], [0.901, 10.147, 18.888], [0.768, 8.324, 21.18], [8.38, 9.968, 24.406], [7.083, 1.222, 24.785], [2.085, 9.989, 20.707], [1.966, 10.329, 16.878], [4.274, 4.714, 24.825], [0.466, 8.222, 23.299], [5.715, 8.22, 23.306], [7.975, 1.345, 15.96], [5.876, 8.224, 21.213], [5.989, 4.532, 21.112], [4.362, 3.88, 15.523], [8.423, 4.931, 20.655], [3.155, 4.981, 20.607], [6.468, 3.374, 15.912], [9.106, 0.782, 16.285], [8.588, 8.752, 17.72], [5.458, 4.788, 17.25], [4.794, 8.363, 17.083], [1.39, 9.597, 17.618], [9.723, 5.014, 16.611], [5.411, 4.012, 16.209], [5.318, 8.27, 16.037], [0.192, 5.811, 16.467], [6.044, 9.932, 19.267], [1.52, 6.612, 17.63], [2.753, 4.697, 15.641], [9.293, 4.14, 15.81], [6.458, 2.462, 18.772], [2.911, 6.29, 14.933], [5.607, 6.509, 19.267], [8.702, 9.694, 18.408], [1.094, 8.346, 17.499], [9.613, -0.219, 15.875], [3.056, 7.0, 18.854], [1.691, 3.611, 14.853], [2.593, 5.134, 17.357]]}, "run_times": ["melt and quench of 2 cells with the learned potential PET-MAD, 64 runs (167 atoms): 2,160 to 5,905 s each on 4 vCPUs (AMD EPYC, Intel Xeon).", "r²SCAN relaxation, 125 runs (167 atoms): 148 to 845 s each on 16 vCPUs (AMD EPYC, Intel Xeon).", "HSE06 single point, 4 runs (167 atoms): 375 to 515 s each on 16 vCPUs (AMD EPYC)."]}